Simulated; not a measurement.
{"formula": "Ni5RhZn4", "space_group": "P4/mmm", "property": "electric field gradients and quadrupole couplings", "method": {"name": "r²SCAN", "program": "our DFT code", "known_error": "In our tests on 74 crystals, none a known magnet or with a U, 83 quadrupole couplings lay typically 10% from the measured ones, but small ones can be far off, and in four salts with nearly degenerate d orbitals Fe's Mössbauer splittings were mostly 1.6 to 3 times too large."}, "notes": ["The gradients are for atoms at rest. Vzz is the tensor's principal value of largest size. A coupling is the size of eQVzz/h, for the isotope's tabulated quadrupole moment Q (Stone, IAEA, INDC(NDS)-0833, 2021). A site's number counts its element's sites in the structure's order.", "The gradients are those of the magnetic state, whose order, uneven filling of the orbitals or slight distortion can give a site a gradient or an asymmetry that the structure's symmetry forbids. Where it makes a site's atoms differ, the largest is given. An NQR line leaves out the hyperfine field of that order, which would split it.", "The remaining notes are on the crystal's structure and ground state.", "r²SCAN can give a metal moments that are too large, or that the real one lacks, and can choose the wrong order."], "caution": "Some of these results are doubtful; see the notes after them.", "values": {"sites": {"Ni1": {"Vzz_1e21_V_per_m2": 2.78, "asymmetry": 0.0, "isotope": "61Ni", "quadrupole_coupling_size_MHz": 10.9, "highest_NQR_line_MHz": 5.44}, "Ni2": {"Vzz_1e21_V_per_m2": 2.66, "asymmetry": 0.0, "isotope": "61Ni", "quadrupole_coupling_size_MHz": 10.4, "highest_NQR_line_MHz": 5.21}, "Ni3": {"Vzz_1e21_V_per_m2": -1.06, "asymmetry": 0.0, "isotope": "61Ni", "quadrupole_coupling_size_MHz": 4.17, "highest_NQR_line_MHz": 2.08}, "Rh": {"Vzz_1e21_V_per_m2": -1.65, "asymmetry": 0.0}, "Zn1": {"Vzz_1e21_V_per_m2": -1.63, "asymmetry": 0.0, "Vzz_axis": "along c", "isotope": "67Zn", "quadrupole_coupling_size_MHz": 4.8, "highest_NQR_line_MHz": 1.44}, "Zn2": {"Vzz_1e21_V_per_m2": -1.39, "asymmetry": 0.0, "Vzz_axis": "along c", "isotope": "67Zn", "quadrupole_coupling_size_MHz": 4.09, "highest_NQR_line_MHz": 1.23}}}, "structure": {"cell": {"a": 2.656, "c": 16.643}, "sites": [["Ni", "1a", 0, 0, 0], ["Ni", "2g", 0, 0, 0.196], ["Ni", "2g", 0, 0, 0.3948], ["Rh", "1d", 0.5, 0.5, 0.5], ["Zn", "2h", 0.5, 0.5, 0.098], ["Zn", "2h", 0.5, 0.5, 0.2942]], "relaxed_in": "r²SCAN", "starting_structure": "a calculated one from the Alexandria database"}, "ground_state": {"method": "r²SCAN", "program": "our DFT code", "energy_above_hull_meV_per_atom": 61, "magnetic_order": "ferromagnetic", "kind_of_order_is_decided_in_this_method": false}, "notes_on_the_results": {"notes": ["The gradient at Ni1, Ni2 and Ni3 is less sure than the known error says. In our repeats of gradients over 0.3 × 10²¹ V/m² that passed our other checks, our DFT code's and VASP's sizes differed by over a quarter at 17 of 48 sites of Ni and 12 of 44 of Ir, against 4% of all others.", "At Ni1, Ni2, Ni3 and Rh, a coarser mesh of k-points may change the gradient by up to a quarter, or by 0.04 × 10²¹ V/m² where it is small.", "The remaining notes are on the crystal's structure and ground state.", "The magnetic order is undecided, since the lowest states are too close to rank with confidence.", "The ground state leaves out spin–orbit coupling, which is strong on Rh, and can change or remove the moments, and with them the order and any gap."]}, "run_times": {"this_property": ["Our DFT code, r²SCAN single point with electric field gradients, 2 runs (10 atoms, spin-polarised): 35 s (1,734 k-points) and 2.6 min (3,456 k-points) on 16 vCPUs."]}}